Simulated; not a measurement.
{"formula": "CaGa2As2", "space_group": "R-3m", "property": "point defect", "of": {"defect": "C on As's site"}, "method": {"name": "r²SCAN supercell at one k-point, searched from several starting structures in PBEsol, corrected for its size, and set against HSE06's band edges", "program": "VASP 6.6.1, with our DFT code for the band edges and the permittivity, and pydefect 0.10.1 for the correction", "known_error": "Twenty-four acceptors' levels were 0.26 eV from measured ones on average, and mostly too deep; formation energies were 0.5 eV off for Schottky and Frenkel pairs, nearly all in halides, and a like calculation of neutral oxygen vacancies was 0.8 eV off."}, "caution": "Some of these results are doubtful; see the notes after them.", "values": {"host_band_gap_eV": 0.4, "stable_charges": [0, -1], "transition_levels": [{"charges": "0/-1", "above_valence_band_eV": 0.01, "below_conduction_band_eV": 0.39, "kind": "shallow acceptor"}], "formation_energy_with_fermi_level_at_valence_band_top_eV": {"0": 1.34, "-1": 1.34}, "formation_energy_with_fermi_level_in_mid_gap_eV": 1.14, "growth_for_these_energies": {"favours_the_defect": "most", "chemical_potentials_from_elements_at_0_K_eV": {"C": 0.0, "As": -0.95}, "in_equilibrium_with": ["elemental C", "solid CaGaAs (structure by analogy)", "solid CaGa₄ from the Materials Project"]}}, "structure": {"cell": {"a": 3.987, "c": 24.966}, "sites": [["Ca", "3a", 0, 0, 0], ["Ga", "6c", 0, 0, 0.4513], ["As", "6c", 0, 0, 0.2564]], "relaxed_in": "r²SCAN", "starting_structure": "a calculated one from the Materials Project"}, "ground_state": {"method": "r²SCAN", "program": "our DFT code", "energy_above_hull_meV_per_atom": 0, "magnetic_order": "none"}, "notes_on_the_results": {"notes": ["Charges from +1 to −1 were calculated, in a supercell of 50 atoms whose images lie 10.3 Å apart. There, at one mean-value k-point, away from Γ, VASP relaxed ten defect structures with PBEsol, and then, with r²SCAN, the best at each charge that the defect held. A relaxation stops, often at its first step in the second functional, once it is predicted to gain under 4 meV more in the first or 8 meV in the second, and that gain is counted. One that runs out of steps may have up to 50 meV left. The size correction (after Kumagai and Oba) uses a static permittivity of 16.5 to 19.5 by axis, from our DFT code's perturbation theory with r²SCAN. That functional gives this crystal a direct gap of only 0.23 eV, so the permittivity is a rough one, from a coarse k-mesh that avoids the points of high symmetry.", "Aligned by the mean electrostatic potential, HSE06's valence-band top lies 0.09 eV below r²SCAN's, and its conduction-band bottom 0.14 eV above r²SCAN's, whose gap is 0.17 eV with the supercell's settings. Unless it is said below, a deep level stays put while those edges move, so its depth changes by that edge's shift.", "The level (0/−1) is shallow: no deeper state of its hole was found by a search that began in PBEsol, and a hydrogen-like model with a calculated band mass of 0.13 free-electron masses binds it by under 0.01 eV.", "At a charge of −1, it has 3 Ga at 2.12 Å and 3 Ca at 2.70 Å, where As had 3 Ga at 2.52 Å and 3 Ca at 3.00 Å.", "With the Fermi level at the valence-band top, the formation energy is 5.43 eV at a charge of +1. By these runs that charge is never stable, and in a larger cell the defect may not keep it.", "With so narrow a gap in r²SCAN the bands are far from parabolic, so the band mass is rough, and so is a shallow level's depth. Only the nearest neighbours are listed, so longer bonds may be left out.", "Another form of this crystal is 2 meV per atom lower, so this one may be unstable to a distortion that this supercell can't hold.", "The remaining notes are on the crystal's structure and ground state.", "In r²SCAN, a gap as narrow as this crystal's is often half the real one, or less."]}, "run_times": {"this_property": ["Our DFT code, r²SCAN single point (5 atoms, 100 k-points): 5 s on 4 vCPUs (Intel Xeon 6975P-C).", "Our DFT code, HSE06 single point with band energies, 2 runs (5 atoms, 196 k-points, bands at 3 k-points): 32 to 47 s each on 16 vCPUs (AMD EPYC).", "Our DFT code, r²SCAN single point with band energies (5 atoms, 200 k-points, bands at 4 k-points): 8 s on 4 vCPUs (AMD EPYC 9R45).", "Our DFT code, r²SCAN DFPT permittivity and Born charges with their ground state (5 atoms, 100 k-points): 3.2 min on 4 vCPUs (Intel Xeon 6975P-C).", "Our DFT code, r²SCAN DFPT Γ-point phonons with their ground state (5 atoms, 100 k-points): 12 min on 4 vCPUs (AMD EPYC 7R32).", "pydefect, finite-size charge corrections, 9 runs: 2 to 3 s each on 4 vCPUs, summing to 23 s.", "Its runs, timed or not, include those on the perfect crystal, and any on an element, but not those behind its hull of competing phases."]}}